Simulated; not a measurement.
{"formula": "YbCd6", "space_group": "I23", "property": "a calculation that gave no result", "of": "relaxed structure and ground state", "method": {"name": "BEEF-vdW", "program": "VASP 6.6.1", "in_general": "The crystal is relaxed with density functional theory in VASP, a plane-wave PAW code, using BEEF-vdW, a nonlocal van der Waals functional that was trained on molecules, solids and surfaces, with spin. DFT starts from a learned potential's guess (PET-MAD or PET-OMat) where that lies near the starting structure, and from the starting structure too where the guess goes far. A few collinear magnetic orders are tried wherever a moment survives, and the relaxation keeps the starting symmetry unless such an order lowers it. All this is at 0 K, for perfectly ordered crystals, without zero-point energy, spin–orbit coupling or a Hubbard U. VASP gives the energies, forces and stresses, and our own optimiser moves the atoms and the cell, with the stress corrected for the finite cutoff.", "caveats": ["In the real crystal, the Cd₄ tetrahedron at the centre of each cluster takes several orientations at random. Here they all have the same idealised one, with corners on the threefold axes."]}, "notes": ["Its times may leave out other runs that it had begun."], "structure": {"relaxed_in": null, "starting_structure": "one of 1971 from the Crystallography Open Database, in which we moved one misplaced Cd site", "before_relaxation": {"space_group": "I23", "cell": {"a": 15.638}, "sites": [["Yb", "24f", 0, 0.1879, 0.3014], ["Cd", "24f", 0, 0.2305, 0.0914], ["Cd", "8c", 0.43, 0.43, 0.43], ["Cd", "24f", 0.201, 0.114, 0.3434], ["Cd", "8c", 0.1645, 0.1645, 0.1645], ["Cd", "24f", 0, 0.4055, 0.3488], ["Cd", "12d", 0.4065, 0, 0], ["Cd", "8c", 0.8355, 0.8355, 0.8355], ["Cd", "24f", 0.799, 0.886, 0.6566], ["Cd", "12e", 0.1956, 0, 0.5]]}}, "notes_on_the_results": {"notes": ["It was stopped before it finished."]}, "run_times": {"this_calculation": ["The learned potential PET-MAD, first guess at the structure, which DFT may not use (84 atoms): 17 s on 4 vCPUs (AMD EPYC).", "VASP, BEEF-vdW single point, 2 runs (84 atoms, 2×2×2 k-mesh, spin-polarised, light settings): 55 to 79 min each on 32 vCPUs (AMD EPYC).", "The learned potential PET-OMat, finite-difference Hessian to precondition DFT's relaxation, 2 runs (84 atoms): 15 to 16 s each on 4 vCPUs.", "VASP, BEEF-vdW relaxation, unfinished, 2 runs (84 atoms): 10 h (3×3×3 k-mesh) and 10 h (2×2×2 k-mesh) on 32 vCPUs.", "Together these used 711 vCPU-hours."]}}